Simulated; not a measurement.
{"material": "amorphous In₉₅Ga₅ oxide", "nominal_atomic_percent": {"Ga": 2.0, "In": 38.0, "O": 60.0}, "how_its_cells_were_made": "The learned potential PET-MAD-S 1.6 cooled 6 melts of about 100 atoms (starting temperature 3300 to 3600 K) at 72 to 240 K/ps, with its pressure corrected to DFT's, to 45% of their starting temperature, and then to 300 K in a few ps. VASP, in r²SCAN+rVV10 without spin, then relaxed each glass's atoms and volume at 0 K. Springs kept the hot anions from pairing. So fast a quench leaves more disorder than a real glass has, and the composition may really crystallise or unmix.", "cells": 6, "density": {"method": "The volume that VASP's r²SCAN+rVV10 gave after the learned potential's quench.", "known_error": "It was 4% from the measured density (root mean square) in 45 oxide glasses and dense films.", "g_per_cm3": 6.73}, "thermal_conductivity": {"method": "Calculated by the harmonic theory of Allen and Feldman, in r²SCAN+rVV10 without spin, by our plane-wave PAW DFT code. That relaxed each cell's atoms again at its volume, to 0.003 eV/Å, and found its force constants by perturbation theory, at 500 eV and Γ. They were interpolated to 4×4×4 wavevectors, with the long-ranged forces of the Born charges. A mode's diffusivity sums its couplings to the others by the heat flux, and we gave that sum's delta function a Gaussian's standard deviation of 0.96 to 0.99 meV, which is four spacings of the lower half of the modes. The modes have Bose–Einstein statistics, and the structure is frozen at every temperature. Anharmonicity, the long free paths of sound waves, any electrons' heat and a film's interfaces are left out.", "known_error": "It usually reads low, and it failed its check on films. For about 55 bulk oxide glasses at room temperature, it gave a median 0.8 of the measured value, and 0.65 to 1.1 for eight in ten. About a quarter of those were measured as diffusivities, which we multiplied by our own heat capacities. For 19 oxide and nitride films the median was 0.8 too, but that range was 0.5 to 1.6, and it predicted the changes between one laboratory's films no better than assuming none. In–Zn and In–Ga–Zn oxides read 0.45 to 0.75, and no oxide of Hf or Zr could be checked. Other temperatures are nearly unchecked, and the cold values can be much lower still, as Si₃N₄'s was at 100 K.", "numerical_tests": "In tests on three to fourteen oxide cells each, other k-points, a higher cutoff or HSE06 moved the value at 300 K by under 2%. Twice the atoms moved Al₂O₃'s by 2%, and SiO₂'s by −1 ± 8%. VASP's force constants, with our own sum, agreed within 3% in two cells.", "at_300_k_w_per_m_k": 0.77, "its_standard_error_over_the_cells": 0.01, "by_cell_at_300_k_w_per_m_k": {"1": 0.755, "2": 0.739, "3": 0.752, "4": 0.801, "5": 0.799, "6": 0.774}, "thermal_diffusivity_at_300_k_mm2_per_s": 0.315, "by_temperature_w_per_m_k": {"100 K": 0.44, "150 K": 0.574, "200 K": 0.665, "250 K": 0.728, "300 K": 0.77, "400 K": 0.821, "500 K": 0.848, "600 K": 0.863}}, "minimum_thermal_conductivity": {"method": "Cahill and Pohl's formula, for comparison, with the speeds of sound from Voigt's averages of VASP's r²SCAN+rVV10 elastic constants. For those a learned potential proposed how the ions follow a strain.", "known_error": "For about 75 oxides and nitrides, the value at 300 K was a median 1.0 times the measured one, and 0.7 to 1.6 for eight in ten. Such cells' Young's moduli average about a fifth under the measured ones, so the speeds are probably a tenth low.", "longitudinal_and_transverse_speeds_km_per_s": [4.81, 2.4], "at_300_k_w_per_m_k": 0.86, "at_high_temperature_w_per_m_k": 0.94}, "thermodynamics": {"method": "Our harmonic sums over the same r²SCAN+rVV10 modes of our DFT code, at constant volume.", "known_error": "They weren't checked against measurements. They leave out anharmonicity, expansion, the glass transition and the configurational entropy.", "heat_capacity_j_per_g_k": {"100 K": 0.168, "150 K": 0.241, "200 K": 0.296, "250 K": 0.336, "300 K": 0.364, "400 K": 0.398, "500 K": 0.417, "600 K": 0.428}, "vibrational_entropy_at_300_k_j_per_k_and_mole_of_atoms": 22.7, "zero_point_energy_mev_per_atom": 60.0}, "vibrations": {"method": "Our sums over the same harmonic r²SCAN+rVV10 modes and Allen–Feldman diffusivities of our DFT code, with the cells pooled. A participation ratio is 1 where all atoms share a mode's energy equally.", "known_error": "They weren't checked against measurements. In four cells of various glasses, VASP's wavenumbers agreed within about 5 cm⁻¹ (root mean square). So small a cell describes the lowest band poorly, and overstates a localised mode's participation ratio.", "columns": ["per cent of the modes", "their mean diffusivity in mm²/s", "per cent of the conductivity at 300 K", "their mean participation ratio at Γ", "per cent of the infrared intensity at Γ, by the Born charges of every cell"], "by_wavenumber_per_cm": {"0 to 50": [2.2, 0.775, 6.9, 0.18, 0.3], "50 to 100": [10.3, 0.451, 18.3, 0.28, 1.4], "100 to 150": [12.4, 0.411, 19.7, 0.32, 2.3], "150 to 200": [10.0, 0.37, 14.0, 0.35, 4.4], "200 to 250": [8.6, 0.252, 7.9, 0.36, 6.8], "250 to 300": [7.0, 0.182, 4.4, 0.3, 9.1], "300 to 350": [6.8, 0.215, 4.8, 0.25, 11.9], "350 to 400": [6.6, 0.266, 5.4, 0.26, 16.8], "400 to 450": [6.7, 0.277, 5.3, 0.26, 13.9], "450 to 500": [6.6, 0.269, 4.7, 0.27, 12.4], "500 to 550": [6.7, 0.238, 3.8, 0.26, 8.0], "550 to 600": [5.9, 0.206, 2.7, 0.23, 5.4], "600 to 650": [5.3, 0.146, 1.6, 0.16, 3.4], "650 to 700": [3.6, 0.084, 0.5, 0.09, 2.8], "700 to 750": [0.9, 0.032, 0.0, 0.04, 0.5], "750 to 800": [0.3, 0.009, 0.0, 0.02, 0.4]}}, "dielectric_response": {"method": "Perturbation theory in r²SCAN+rVV10 by our DFT code, on a shifted 2×2×2 mesh, with the ions' part from the harmonic modes at Γ. One soft mode can dominate that part in a cell, so these are medians over every cell.", "known_error": "These weren't themselves checked against measurements. In 356 oxide cells both constants were a median 2% above those of a method in VASP, whose static constant erred by about 25% against measured oxides. That one was 1.6 to 1.8 times too high for five of nine films with much La or Zr, and only 0.4 to 0.6 of the four highest measured constants, those of Nb₂O₅, SrTa₂O₆, LaLuO₃ and a bismuth borate.", "electronic_dielectric_constant": 4.49, "static_dielectric_constant": 16.7, "mean_born_charges_e": {"Ga": 2.84, "In": 3.24, "O": -2.15}}, "notes_on_the_results": {"remarks": ["3 of the 6 melts showed Bragg peaks at first, and ended amorphous only when cooled again, faster."]}, "run_times": ["r²SCAN+rVV10 relaxation, perturbation theory with a field and Allen–Feldman sums in our DFT code, 6 runs (100 atoms): 677 to 1,053 s each on 16 vCPUs (AMD EPYC, Intel Xeon)."]}